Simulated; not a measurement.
{"formula": "Ba2Ag3Al", "space_group": "Fmmm", "property": "magnetic ground state among collinear orders", "method": {"name": "r²SCAN", "program": "dft", "known_error": "On metals with no moment on V to Ni or in an f shell in our tests, it told rightly whether a magnet has a net moment or is an antiferromagnet in 4 of 7, gave moments to 7 of 18 that have no magnetic order, and made weak magnets' moments several times too large. Its competing phases and elements may have used any of our builds. Put on one zero, their energies agreed within 0.13 meV per atom in nine of ten, but about one magnetic run in fifty ended in another state."}, "notes": ["The moments are spins alone, and a site's is that within a sphere whose radius is about 0.4 of its atom's shortest bond.", "A label such as Ba1 counts that element's sites, in the structure's order."], "caution": "Some of these results are doubtful; see the notes after them.", "values": {"magnetic_order": "ferromagnetic", "kind_of_order_is_decided_in_this_method": false, "net_moment_μB_per_formula_unit": 0.33, "magnetisation_T": 0.021, "site_moments_μB": {"Ba1": 0.03, "Al": 0.07}, "spin_polarisation_at_fermi_level_percent": -9, "list_of_orders": [{"order": "parallel spins", "energy_meV_per_magnetic_atom": 0}, {"order": "no moments", "energy_meV_per_magnetic_atom": 23}]}, "structure": {"cell": {"a": 9.323, "b": 9.47, "c": 16.479}, "sites": [["Ba", "8f", 0.25, 0.25, 0.25], ["Ba", "8g", 0.2431, 0, 0], ["Ag", "8i", 0, 0, 0.1729], ["Ag", "16m", 0, 0.2408, 0.4143], ["Al", "8i", 0, 0, 0.3345]], "relaxed_in": "r²SCAN", "starting_structure": "a calculated one from the Alexandria database"}, "ground_state": {"method": "r²SCAN", "program": "dft", "energy_above_hull_meV_per_atom": 63}, "notes_on_the_results": {"notes": ["By their coarse meshes of k-points, the list's energies can be several meV off.", "The polarisation is averaged over about 0.1 eV, and is negative since it favours the minority spin.", "The magnetic order is undecided, since no order with opposed spins was tried. The values are for parallel spins. DFT often gives a metal weak moments that the real one lacks, so this one's may not be real.", "This is the lowest state found from two collinear starts. The list's distances and energies, per Al, are from rougher runs with fewer k-points, on the structure relaxed from parallel spins. With the full k-points, and relaxed only where that promised a gain, the best other state lies 20 meV per Al higher. Most of the moment lies outside the spheres of the atoms that count as magnetic, so these energies aren't couplings between those atoms' spins."]}}